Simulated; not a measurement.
{"formula": "C8H9N5O2S", "space_group": "P-1", "property": "band gap under pressure", "method": {"name": "r²SCAN+rVV10, from cells of slightly less and more volume with the shape and atoms relaxed, at 0 K", "program": "dft", "known_error": "In our tests of r²SCAN on nine mostly stiff crystals without moments, the gap's dE/d ln V was on average 1.0 eV from the measured one and its dE/dP 7 meV per GPa, though a soft crystal's error per GPa can be many times that."}, "notes": ["The remaining notes are on the crystal's structure and ground state.", "In a crystal of molecules, the gap in r²SCAN+rVV10 was typically 35 to 45% narrower than by G₀W₀ in our tests."], "caution": "Some of these results are doubtful; see the notes after them.", "values": {"gap_slope_with_pressure_meV_per_GPa": null, "gap_slope_with_log_volume_eV": null, "least_direct_gap_slope_with_log_volume_eV": null, "hydrostatic_bulk_modulus_GPa": null}, "structure": {"cell": {"a": 6.605, "b": 7.157, "c": 11.266, "alpha": 91.87, "beta": 94.04, "gamma": 110.75}, "sites": [["C", "2i", 0.0609, 0.2784, 0.4603], ["C", "2i", 0.0397, 0.8093, 0.7488], ["C", "2i", 0.0804, 0.738, 0.6394], ["C", "2i", 0.1421, 0.1383, 0.2416], ["C", "2i", 0.2446, 0.2251, 0.453], ["C", "2i", 0.2826, 0.1559, 0.3428], ["C", "2i", 0.3949, 0.2435, 0.5622], ["C", "2i", 0.4343, 0.217, 0.8751], ["H", "2i", 0.0291, 0.3325, 0.5454], ["H", "2i", 0.177, 0.0859, 0.1569], ["H", "2i", 0.1516, 0.1797, 0.9512], ["H", "2i", 0.2202, 0.6932, 0.6341], ["H", "2i", 0.3056, 0.4239, 0.9206], ["H", "2i", 0.311, 0.141, 0.6277], ["H", "2i", 0.4509, 0.3947, 0.605], ["H", "2i", 0.4235, 0.1139, 0.3341], ["H", "2i", 0.463, 0.7916, 0.4584], ["O", "2i", 0.1229, 0.8609, 0.9792], ["O", "2i", 0.3057, 0.674, 0.8665], ["N", "2i", 0.1055, 0.6849, 0.2462], ["N", "2i", 0.2444, 0.6676, 0.2007], ["N", "2i", 0.2863, 0.2766, 0.9194], ["N", "2i", 0.3831, 0.6215, 0.1514], ["N", "2i", 0.4332, 0.0348, 0.8529], ["S", "2i", 0.2279, 0.8384, 0.8735]], "relaxed_in": "r²SCAN+rVV10", "starting_structure": "a measured one from the Crystallography Open Database"}, "ground_state": {"method": "r²SCAN+rVV10", "program": "dft", "energy_above_hull_meV_per_atom": 288, "band_gap_eV": 3.81, "magnetic_order": "none"}, "notes_on_the_results": {"notes": ["Under pressure the cell's shape doesn't follow smoothly, so the numbers that follow may be far off, and don't count as results. With 2% less and more volume (steps of 0.02 in ln V), and the shape and atoms relaxed, the pressure changes by +0.29 and −0.24 GPa, which is a bulk modulus of 13.0 GPa. Each 1% of volume changes a by 0.55%, b by 0.15% and c by 0.17%, and the angles too. The r²SCAN+rVV10 gap changes by −38 meV when squeezed and by +39 meV when stretched, so dE/d ln V is 1.91 eV and dE/dP is −146.5 meV per GPa. The gap stays direct, so the least direct gap has nearly the same slope.", "Its elastic constants didn't settle whether the structure is mechanically stable, and these results are for it with its symmetry kept.", "The remaining notes are on the crystal's structure and ground state.", "Its volume ends 6% smaller than in the measured structure from which it began. The calculation leaves out thermal and zero-point expansion."]}, "run_times": {"this_property": ["r²SCAN+rVV10 relaxation in a fixed cell, 11 runs (50 atoms, 90 k-points): from 28 s (1 step) to 4.0 min (13 steps) on 16 vCPUs (Intel Xeon), summing to 24 min.", "r²SCAN+rVV10 single point with band energies, 3 runs (50 atoms, bands at 38 k-points): from 13 s to 17 s (both of those: 18 k-points) on 16 vCPUs (Intel Xeon), summing to 47 s.", "Together these used 6.5 vCPU-hours."]}}